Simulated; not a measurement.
{"formula": "Sr4Au3Al", "space_group": "Pmm2", "property": "Bader charges", "method": {"name": "r²SCAN, with Bader's analysis of the density", "program": "our DFT code", "known_error": "In our tests on over 100 crystals, our DFT code's and VASP's mean charges of an element differed by 0.01 e in the median, and by about 0.3 e at most, in perchlorates, where our DFT code's match a calculation with all the electrons."}, "notes": ["Sites are numbered by element in the order of the structure's list, and are given only where an element's atoms differ by 0.05 e or more.", "A Bader charge is not an oxidation state: in a salt it's usually smaller, and in an alloy it also counts how the atoms share the space.", "Our own script averages the atoms' charges, and gives any maximum of the density on a bond between two like atoms of a non-metal or metalloid to those atoms.", "Electrons between the atoms, as in an electride, count as an atom's unless the density has a maximum there.", "The values leave out spin–orbit coupling."], "structure": {"cell": {"a": 4.445, "b": 4.673, "c": 11.723}, "sites": [["Sr", "1a", 0, 0, 0], ["Sr", "1b", 0, 0.5, 0.2937], ["Sr", "1c", 0.5, 0, 0.5066], ["Sr", "1d", 0.5, 0.5, 0.7802], ["Au", "1a", 0, 0, 0.7188], ["Au", "1b", 0, 0.5, 0.5692], ["Au", "1c", 0.5, 0, 0.1987], ["Al", "1d", 0.5, 0.5, 0.0912]], "relaxed_in": "r²SCAN", "starting_structure": "a calculated one from the Alexandria database"}, "values": {"mean_charges_e": {"Sr": 1.31, "Au": -1.66, "Al": -0.29}, "charges_of_unlike_sites_e": {"Au1": -1.36, "Au2": -1.39, "Au3": -2.22}, "mean_basin_volumes_Å3": {"Sr": 22.3, "Au": 40.6, "Al": 32.6}}, "ground_state": {"method": "r²SCAN", "program": "our DFT code", "energy_above_hull_meV_per_atom": 39, "magnetic_order": "none"}, "run_times": {"this_property": ["Our DFT code, r²SCAN single point with Bader charges (8 atoms, 336 k-points): 46 s on 4 vCPUs (AMD EPYC)."]}}